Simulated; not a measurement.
{"formula": "LaNb7O19", "space_group": "P321", "property": "refractive index and optical absorption", "method": {"name": "r²SCAN by independent particles, moved to HSE06's gap, without excitons, local fields, phonons or spin–orbit coupling", "program": "dft", "known_error": "In our tests on 54 crystals with direct gaps over 1.2 eV, it missed the refractive index measured below the gap by 3% on average, while Abbe numbers were about a quarter too high, and absorption near the edge was often only half the measured."}, "notes": ["r²SCAN misplaces the f levels of La, so the transitions from or to them are unreliable.", "The onsets share the error of HSE06's gap. In our tests on 25 oxides of early transition metals to which it gave 2 to 4 eV, HSE06 missed the measured gap, mostly an edge of absorption, by 0.4 eV on average, and was usually too wide.", "The remaining notes are on the crystal's structure and ground state.", "The gap in r²SCAN is typically 20 to 30% too narrow, by our tests."], "values": {"refractive_index_at_long_wavelengths": 2.31, "electronic_permittivity": 5.33, "refractive_index_at_589_nm": 2.4, "refractive_index_at_589_nm_by_polarisation": {"across c": 2.37, "along c": 2.44}, "birefringence_at_long_wavelengths": 0.059, "birefringence_at_589_nm": 0.069, "abbe_number": 20, "onset_of_direct_absorption_at_1_per_μm_eV": 3.89, "onset_above_band_gap_eV": 0.3, "onset_of_direct_absorption_at_10_per_μm_eV": 4.42, "direct_absorption_at_589_nm_per_μm": 0, "efficiency_of_an_ideal_solar_cell_0.5_μm_thick_by_direct_absorption_percent": 0.1}, "structure": {"cell": {"a": 6.254, "c": 20.111}, "sites": [["La", "2d", "1/3", "2/3", 0.1537], ["Nb", "2d", "1/3", "2/3", 0.8414], ["Nb", "3e", 0.6448, 0, 0], ["Nb", "3f", 0.3591, 0, 0.5], ["Nb", "6g", 0.0004, 0.3591, 0.3124], ["O", "2d", "1/3", "2/3", 0.0226], ["O", "2d", "1/3", "2/3", 0.2854], ["O", "2d", "1/3", "2/3", 0.5111], ["O", "2d", "1/3", "2/3", 0.6821], ["O", "3e", 0.2429, 0, 0], ["O", "3f", 0.7569, 0, 0.5], ["O", "6g", -0.0002, 0.7545, 0.6928], ["O", "6g", 0.0349, 0.4132, 0.4032], ["O", "6g", 0.0537, 0.4287, 0.7908], ["O", "6g", 0.0575, 0.6207, 0.9058]], "relaxed_in": "r²SCAN", "starting_structure": "a measured one from the Crystallography Open Database"}, "ground_state": {"method": "r²SCAN", "program": "dft", "energy_above_hull_meV_per_atom": 0, "magnetic_order": "none"}, "notes_on_the_results": {"notes": ["Every transition is moved up by 0.95 eV, which makes the least direct gap 3.79 eV, as in HSE06. The band gap in HSE06 is 3.60 eV, and without phonons nothing is absorbed between the two.", "The transition across r²SCAN's least direct gap, at M, is weak: its Kane energy 2|p|²/m is 0.01 eV, as a mean over polarisations (0.02 across c and 0.00 along c). The first transition at that point whose mean Kane energy is 1 eV or more lies 0.80 eV higher.", "Some polarisation reaches 1 per μm at 3.88 eV, and at 4.15 eV all of them do, a spread of 0.27 eV. By axis, it is first reached at 4.15 eV across c and 3.88 eV along c. In between, the strongest absorption falls back to 0.45 per μm, at 4.06 eV.", "Up to 11 eV, the mean ε₂, smoothed, has a peak of 8.8 at 5.4 eV."]}, "run_times": {"this_property": ["HSE06 single point with band energies (54 atoms, 36 k-points, bands at 1 k-point): 6.2 min on 32 vCPUs (Intel Xeon).", "r²SCAN single point with independent-particle optics, 2 runs (54 atoms, 36 k-points): 40 s (1 k-point for the optics, 175 empty bands) and 11 min (245 empty bands) on 16 vCPUs (AMD EPYC).", "Together these used 6.4 vCPU-hours."]}}